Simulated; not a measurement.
{"formula": "SrFeIrAs2", "space_group": "I-4m2", "property": "relaxed structure and formation energy", "method": {"name": "r²SCAN", "program": "dft", "known_error": "On magnetic metals in our tests, it missed measured formation enthalpies by 0.08 eV per atom and volumes by 2% on average. Its competing phases and elements may have used any of our builds. Put on one zero, their energies agreed within 0.13 meV per atom in nine of ten, but about one magnetic run in fifty ended in another state."}, "notes": ["A learned potential took the relaxation's first steps, and DFT finished it. No distortion of lower symmetry was looked for, except any that an order of spins or orbitals brings, so the crystal may be unstable against one.", "The values with spin–orbit coupling rest on a further run, with no atom moved and the spins started along c. All the others leave it out.", "The hull is built from a list of measured and predicted phases of these elements, in the same method. Most of those were relaxed by a learned potential and then loosely by DFT, which in a few left the potential's cell as it was.", "In our tests the cohesive energies of 22 transition metals missed by 0.4 eV per atom on average, and a compound carries its elements' errors in proportion.", "The states at the Fermi level are averaged over about 0.1 eV.", "Our list of phases has no other structure of this formula, so none was compared.", "r²SCAN puts the magnetic metals Cr, Fe and Co too low in energy beside many of their compounds, so one that has been made can seem unstable, most of all where that element is among its competing phases. In our tests, the formation energies of CoSb, Co₂P, Zr₂Co, HfCo₂, FeGe, FeSi and Cr₃Si lay about 0.1 to 0.2 eV per atom above measured ones, but those of Pt's alloys with Cr or Fe (CrPt₃, FePt, FePt₃ and Fe₃Pt) lay about as far below.", "r²SCAN can give a metal moments that are too large, or that the real one lacks, and can choose the wrong order."], "values": {"formation_energy_eV_per_atom": -0.628, "energy_above_hull_meV_per_atom": 108, "cohesive_energy_eV_per_atom": 4.49, "band_gap_eV": 0.0, "states_at_fermi_level_per_eV_per_atom": 0.63, "unenhanced_sommerfeld_coefficient_mJ_per_K2_per_mol_of_atoms": 1.49, "density_g_per_cm3": 8.1, "volume_Å3_per_atom": 19.91, "magnetic_order": "antiferromagnetic", "kind_of_order_is_decided_in_this_method": true, "net_moment_μB_per_formula_unit": 0.0, "formation_energy_with_spin_orbit_eV_per_atom": -0.624, "band_gap_with_spin_orbit_eV": 0.0, "states_at_fermi_level_with_spin_orbit_per_eV_per_atom": 0.62, "dimensions_of_bonding": 3, "is_polar": false, "nearest_neighbours_Å": {"Fe–As": 2.45, "Ir–As": 2.45, "Sr–As": 3.31}, "neighbours": {"Sr": "8 As at 3.31 Å [SrAs₈ cube]", "Fe": "4 As at 2.45 Å and 4 Ir at 2.85 Å [FeAs₄ tetrahedron]", "Ir": "4 As at 2.45 Å and 4 Fe at 2.85 Å [IrAs₄ tetrahedron]", "As": "2 Fe at 2.45 Å, 2 Ir at 2.45 Å and 4 Sr at 3.31 Å"}, "shortest_distances_of_other_pairs_Å": {"Sr–Fe": 3.67, "Sr–Ir": 3.67}, "lowest_mixture_of_other_formulas": [{"formula": "SrAs", "space_group": "P-62m", "share_of_atoms": 0.4, "formation_energy_eV_per_atom": -1.291, "structure_is_from": "the Materials Project"}, {"formula": "IrAs2", "space_group": "P2_1/c", "share_of_atoms": 0.3, "formation_energy_eV_per_atom": -0.555, "structure_is_from": "the Materials Project"}, {"formula": "Fe3Ir", "space_group": "P4/mmm", "share_of_atoms": 0.2, "formation_energy_eV_per_atom": -0.164, "structure_is_by_analogy": true}, {"formula": "FeIr", "space_group": "Pm-3m", "share_of_atoms": 0.1, "formation_energy_eV_per_atom": -0.2, "structure_is_by_analogy": true}], "energy_above_that_mixture_meV_per_atom": 108}, "structure": {"cell": {"a": 4.028, "c": 12.27}, "sites": [["Sr", "2a", 0, 0, 0], ["Fe", "2c", 0, 0.5, 0.25], ["Ir", "2d", 0, 0.5, 0.75], ["As", "4e", 0, 0, 0.3631]], "relaxed_in": "r²SCAN", "before_relaxation": {"source": "a calculated one from the Open Quantum Materials Database", "space_group": "I-4m2", "cell": {"a": 4.038, "c": 11.958}, "sites": [["Sr", "2a", 0, 0, 0], ["Fe", "2c", 0, 0.5, 0.25], ["Ir", "2d", 0, 0.5, 0.75], ["As", "4e", 0, 0, 0.3603]]}}, "notes_on_the_results": {"notes": ["Through its 8 As, Sr shares faces with 4 Sr, edges with 4 Sr, 4 Fe and 4 Ir, and corners with 8 Fe and 8 Ir. Through its 4 As, Fe shares edges with 4 Sr and 4 Ir, and corners with 8 Sr and 4 Fe (Fe–As–Fe 111°). Through its 4 As, Ir shares edges with 4 Sr and 4 Fe, and corners with 8 Sr and 4 Ir (Ir–As–Ir 111°).", "The formation energy is relative to fcc Sr (ferromagnetic in r²SCAN, unlike the real metal; the moments lower that metal by about 8 meV per Sr atom), ferromagnetic bcc Fe, fcc Ir and black As (not its usual form)."]}, "run_times": {"relaxation_and_ground_state": ["The learned potential PET-OMat, first guess at the structure, which DFT may not use (5 atoms): 11 s on 4 vCPUs (AMD EPYC).", "r²SCAN single point, 8 runs: from 9 s (5 atoms, 512 k-points, light settings) to 40 s (10 atoms, 256 k-points, spin-polarised, light settings) on 4 vCPUs (AMD EPYC), summing to 3.2 min.", "r²SCAN single point, 2 runs (10 atoms, spin-polarised): 18 s (288 k-points, light settings) and 18 s (432 k-points) on 16 vCPUs (AMD EPYC).", "r²SCAN relaxation, 2 runs (5 atoms, 400 k-points): 11 s (6 steps) and 44 s (spin-polarised, 8 steps) on 4 vCPUs (AMD EPYC).", "r²SCAN relaxation (10 atoms, 200 k-points, spin-polarised, 5 steps): 18 s on 16 vCPUs (AMD EPYC).", "r²SCAN single point with band energies (10 atoms, 432 k-points, bands at 179 k-points, spin-polarised): 54 s on 16 vCPUs (AMD EPYC).", "r²SCAN single point with density of states (10 atoms, 90 k-points, 720-point k-mesh for the density of states, spin-polarised): 26 s on 16 vCPUs (AMD EPYC).", "r²SCAN+SOC single point with density of states (10 atoms, 90 k-points, 720-point k-mesh for the density of states): 43 s on 16 vCPUs (AMD EPYC).", "Together these used 64 vCPU-minutes."]}}